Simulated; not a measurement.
{"formula": "SrCaCu2", "space_group": "R3m", "property": "relaxed structure and formation energy", "method": {"name": "r²SCAN+rVV10", "program": "dft", "known_error": "On layered crystals in our tests, it missed measured formation enthalpies by 0.08 eV per atom and volumes by 1.9% on average. Its competing phases and elements may have used any of our builds. Put on one zero, their energies agreed within 0.13 meV per atom in nine of ten, but about one magnetic run in fifty ended in another state."}, "notes": ["A learned potential took the relaxation's first steps, and DFT finished it. No distortion of lower symmetry was looked for, except any that an order of spins or orbitals brings, so the crystal may be unstable against one.", "The hull is built from a list of measured and predicted phases of these elements, in the same method. Most of those were relaxed by a learned potential and then loosely by DFT, which in a few left the potential's cell as it was.", "In our tests the cohesive energies of 22 transition metals missed by 0.4 eV per atom on average, and a compound carries its elements' errors in proportion.", "The states at the Fermi level are averaged over about 0.1 eV.", "A label such as Cu1 counts that element's sites, in the structure's order.", "The formation energy is relative to fcc Sr (ferromagnetic in r²SCAN+rVV10, unlike the real metal; the moments lower that metal by about 8 meV per Sr atom), fcc Ca and fcc Cu."], "caution": "Some of these results are doubtful; see the notes after them.", "values": {"formation_energy_eV_per_atom": -0.056, "energy_above_hull_meV_per_atom": 13, "cohesive_energy_eV_per_atom": 3.16, "band_gap_eV": 0.0, "states_at_fermi_level_per_eV_per_atom": 0.52, "unenhanced_sommerfeld_coefficient_mJ_per_K2_per_mol_of_atoms": 1.22, "density_g_per_cm3": 3.74, "volume_Å3_per_atom": 28.29, "magnetic_order": "none", "dimensions_of_bonding": 2, "is_polar": true, "nearest_neighbours_Å": {"Cu–Cu": 2.43, "Ca–Cu": 3.01, "Sr–Cu": 3.18}, "neighbours": {"Sr": "6 Cu at 3.18 Å", "Ca": "6 Cu (3 at 3.01 and 3 at 3.02 Å)", "Cu1": "3 Cu at 2.43 Å, 3 Ca at 3.02 Å and 3 Sr at 3.18 Å", "Cu2": "3 Cu at 2.43 Å, 3 Ca at 3.01 Å and 3 Sr at 3.18 Å"}, "shortest_distances_of_other_pairs_Å": {"Sr–Ca": 3.85}, "lowest_mixture_of_other_formulas": [{"formula": "CaCu5", "space_group": "P6/mmm", "share_of_atoms": 0.375, "formation_energy_eV_per_atom": -0.1, "structure_is_from": "the Materials Project"}, {"formula": "CaCu", "space_group": "P2_1/m", "share_of_atoms": 0.375, "formation_energy_eV_per_atom": -0.084, "structure_is_from": "the Materials Project"}, {"formula": "Sr", "share_of_atoms": 0.25}], "energy_above_that_mixture_meV_per_atom": 13}, "structure": {"cell": {"a": 4.2, "c": 22.222}, "sites": [["Sr", "3a", 0, 0, 0], ["Ca", "3a", 0, 0, 0.1733], ["Cu", "3a", 0, 0, 0.4256], ["Cu", "3a", 0, 0, 0.7595]], "relaxed_in": "r²SCAN+rVV10", "before_relaxation": {"source": "a guess, made by putting other elements into another crystal's structure, and relaxing or resizing it with learned potentials", "space_group": "R3m", "cell": {"a": 4.225, "c": 22.637}, "sites": [["Sr", "3a", 0, 0, 0], ["Ca", "3a", 0, 0, 0.1695], ["Cu", "3a", 0, 0, 0.4237], ["Cu", "3a", 0, 0, 0.7574]]}}, "notes_on_the_results": {"notes": ["The strongest bonds, judged by their lengths, form layers, and the shortest contact between those is Sr–Ca at 4.30 Å.", "Learned potentials relaxed some other structures of this formula and put them higher, and DFT didn't calculate them, so one may still be lower. The nearest is in space group Amm2, and is estimated to lie about 10 meV per atom higher.", "The relaxed crystal is itself among the listed phases, one built by analogy with a form of SrNiCu₂.", "No lower state came from starting with parallel spins. The first, coarse run had moments, which died in the relaxation.", "The Sr–Ca contact of 4.30 Å isn't counted as a bond, but is at most 5% longer than the mean of the bonds in the metals Sr and Ca, so the crystal's bonding may well be three-dimensional after all."]}, "run_times": {"relaxation_and_ground_state": ["The learned potential PET-MAD, first guess at the structure, which DFT may not use (4 atoms): 11 s on 4 vCPUs (AMD EPYC).", "r²SCAN+rVV10 single point, 4 runs (4 atoms): from 8 s (338 k-points, light settings) to 13 s (338 k-points, spin-polarised, light settings) on 4 vCPUs (AMD EPYC), summing to 46 s.", "r²SCAN+rVV10 relaxation, 2 runs (4 atoms): 20 s (2,048 k-points, 5 steps) and 26 s (392 k-points, spin-polarised, 6 steps) on 16 vCPUs (AMD EPYC).", "r²SCAN+rVV10 single point with band energies (4 atoms, 400 k-points, bands at 213 k-points): 20 s on 4 vCPUs (AMD EPYC).", "Together these used 17 vCPU-minutes."]}}